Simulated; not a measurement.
{"formula": "C8H5BF3IO4", "space_group": "P-1", "property": "band gap", "method": {"name": "HSE06, without phonons or spin–orbit coupling, but for the values that name the coupling", "program": "dft", "known_error": "In our tests on crystals of molecules or rare-gas atoms, HSE06's gap was 2 to 4.6 eV narrower than our G₀W₀'s and 3.8 narrower than one measured band gap, though 0.3 above one edge of absorption."}, "notes": ["The change that spin–orbit coupling makes to the gap is from HSE06 made self-consistent with it.", "Coordinates of k are in the reciprocal axes of the conventional cell."], "caution": "The crystal's structure or ground state is in some doubt; see the notes after the results.", "structure": {"cell": {"a": 5.37, "b": 7.142, "c": 13.536, "alpha": 89.67, "beta": 88.5, "gamma": 107.39}, "sites": [["C", "2i", 0.0363, 0.2093, 0.1951], ["C", "2i", 0.0426, 0.804, 0.7064], ["C", "2i", 0.1059, 0.3015, 0.3688], ["C", "2i", 0.1874, 0.7907, 0.0772], ["C", "2i", 0.2643, 0.829, 0.1866], ["C", "2i", 0.284, 0.336, 0.1714], ["C", "2i", 0.351, 0.4296, 0.3417], ["C", "2i", 0.4406, 0.4459, 0.2439], ["H", "2i", 0.0182, 0.3069, 0.619], ["H", "2i", 0.0854, 0.8758, 0.861], ["H", "2i", 0.3537, 0.3471, 0.0952], ["H", "2i", 0.367, 0.4569, 0.7761], ["H", "2i", 0.4738, 0.5126, 0.3985], ["B", "2i", 0.0134, 0.7403, 0.5245], ["O", "2i", 0.1111, 0.3487, 0.5561], ["O", "2i", 0.0984, 0.7716, 0.2527], ["O", "2i", 0.2524, 0.8798, 0.5169], ["O", "2i", 0.4942, 0.0748, 0.8064], ["I", "2i", 0.4019, 0.9929, 0.6493], ["F", "2i", 0.0638, 0.3112, 0.9302], ["F", "2i", 0.2282, 0.9618, 0.0282], ["F", "2i", 0.3311, 0.691, 0.0313]], "relaxed_in": "r²SCAN+rVV10", "starting_structure": "a measured one from the Crystallography Open Database"}, "values": {"band_gap_eV": 4.34, "gap_type": "direct", "valence_top_at": "zone-boundary point k = (0, 0, 0.5)", "conduction_bottom_at": "zone-boundary point k = (0, 0, 0.5)", "least_direct_gap_eV": 4.34, "band_gap_with_spin_orbit_eV": 4.34, "least_direct_gap_with_spin_orbit_eV": 4.34}, "ground_state": {"method": "r²SCAN+rVV10", "program": "dft", "energy_above_hull_meV_per_atom": 388, "band_gap_eV": 3.5, "band_gap_with_spin_orbit_eV": 3.49, "magnetic_order": "none"}, "notes_on_the_results": {"notes": ["The conduction bands are as low at the zone-boundary point k = (0, 0.5, 0.5), to within 0.01 eV.", "The remaining notes are on the crystal's structure and ground state.", "The crystal's relaxation moved far from the starting structure.", "Its volume ends 8% smaller and its cell's b ends 10% shorter than in the measured structure from which it began. The calculation leaves out thermal and zero-point expansion."]}, "run_times": {"this_property": ["HSE06 single point with band energies, 2 runs (44 atoms): 32 s (16 k-points, bands at 4 k-points) and 34 s (12 k-points, bands at 2 k-points) on 16 vCPUs (Intel Xeon).", "HSE06+SOC single point with band energies (44 atoms, 12 k-points, bands at 2 k-points): 1.8 min on 32 vCPUs (Intel Xeon).", "Together these used 76 vCPU-minutes."]}}